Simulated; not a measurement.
{"material": "amorphous Al₇₄P₂₆ oxide", "family": "silicate glasses and oxynitrides", "design": {"base": "Al", "second": "P", "second_percent": 26, "third": null, "third_percent": 0, "fourth": null, "fourth_percent": 0, "nitrogen": 0}, "nominal_atomic_percent": {"Al": 26.81, "O": 63.77, "P": 9.42}, "method": "The learned potential PET-MAD-S 1.6 cooled 6 melts of about 99 atoms (starting temperature 3500 to 4300 K) at 77 to 94 K/ps, with its pressure corrected to DFT's, to 45% of their starting temperature, and then to 300 K in a few ps. r²SCAN+rVV10 then relaxed each glass's atoms and volume at 0 K. Springs kept the hot anions from pairing. So fast a quench leaves more disorder than a real glass has, and the composition may really crystallise or unmix. VASP then calculated the cells in r²SCAN+rVV10 at one k-point, without spin. A cell counts as relaxed if no force is over 0.15 eV/Å. A learned potential proposes how the ions follow a strain or a field, and directions in which it slides are pinned. That can leave one cell's modulus a fifth too high. The moduli are Voigt's averages, an upper bound. Neighbours are counted within 1.32 times the cation's usual distance to its three nearest anions, and their means are over the cations. The mean bond length averages each kind of bond's median. The formation energy is from the elements' crystals and molecules, whose runs had their own cutoff and k-meshes, with no correction. The electrons' responses are plain r²SCAN's. The spectrum is of independent electrons on a finer mesh, with the empty bands raised by HSE06's shift. Tauc's line is fitted where α is 30,000 to 200,000 per cm, and no gap is given where it ends well below the cells' lowest transitions. The index is at 633 nm, from ε∞ in a finite field, with that spectrum's dispersion.", "check_against_measurements": {"summary": "Against measurements on dense films and bulk glasses of oxides and oxynitrides, this method's mean error, and its root-mean-square error in a change, were: density 1% low and 5% (45 cases); Young's modulus 18% low and 21% (29 cases); index 1% high and 3% (34 cases); dielectric constant κ 3% low and 37% (76 cases); Tauc gap 13% low and 23% (31 cases, and 1 with no value). Over amorphous materials of all sorts, they were 1% high and 2% for 50 bond lengths, and 1% high and 13% for 53 coordination numbers. No formation energy or thermal conductivity was compared.", "properties": {"density": {"bar": "met", "least_change_taken_as_resolved": "12%"}, "Young's modulus": {"bar": "missed, with an error in a change of 21% (23% among films), against a bar of 11% and 64% for predicting no change", "least_change_taken_as_resolved": "26%"}, "refractive index": {"bar": "missed, with an error in a change of 4.1% among films, against a bar of 3.5% and 19% for predicting no change", "least_change_taken_as_resolved": "7%"}, "dielectric constant κ": {"bar": "missed, with an error in a change of 37% (45% among films), against a bar of 15% and 90% for predicting no change", "least_change_taken_as_resolved": "45%"}, "Tauc gap": {"bar": "missed, with an error in a change of 23%, against a bar of 9% and 39% for predicting no change", "least_change_taken_as_resolved": "26%"}, "mean bond length": {"bar": "missed, with an error in a change of 2.7% among films, against a bar of 2% and 22% for predicting no change", "least_change_taken_as_resolved": "4%"}, "mean coordination number": {"bar": "missed, with an error in a change of 13% (15% among films), against a bar of 10% and 69% for predicting no change", "least_change_taken_as_resolved": "17%"}}}, "density_g_per_cm3": {"mean": 2.915, "standard_error": 0.034, "cells": 6}, "youngs_modulus_gpa": {"mean": 109.729, "standard_error": 5.39, "cells": 6}, "refractive_index": {"mean": 1.606, "standard_error": 0.008, "cells": 4}, "static_dielectric_constant": {"mean": 6.834, "standard_error": 0.161, "cells": 4}, "tauc_gap_ev": {"mean": 6.325, "standard_error": 0.084, "cells": 4}, "mean_coordination": {"mean": 4.37, "standard_error": 0.039, "cells": 6}, "mean_bond_length_angstrom": {"mean": 1.736, "standard_error": 0.005, "cells": 6}, "formation_energy_ev_per_atom": {"mean": -2.986, "standard_error": 0.007, "cells": 6}, "reuss_lower_bound_on_youngs_modulus_gpa": 96.315, "neighbours": {"Al": {"O": {"number": 4.5, "median_distance_angstrom": 1.801}}, "O": {"Al": {"number": 1.895, "median_distance_angstrom": 1.801}, "P": {"number": 0.589, "median_distance_angstrom": 1.527}}, "P": {"O": {"number": 4.0, "median_distance_angstrom": 1.527}}}, "spectrum": {"note": "Near and below the gap it includes the defect states that so fast a quench leaves.", "photon_energy_ev": [5.3, 5.8, 6.3, 6.8, 7.3, 7.8, 8.3, 8.8, 9.3], "epsilon_2": [0.0, 0.006, 0.023, 0.05, 0.159, 0.293, 0.445, 0.642, 0.855]}, "notes_on_the_results": {"remarks": ["HSE06's highest filled and lowest empty levels at Γ, which may be a defect's, lie 5.66, 5.70, 5.79, 6.18 eV apart in the cells. It puts the six levels on each side of the gap 1.15 eV further apart, on average, than r²SCAN does.", "Tauc's line is fitted to the cells' mean r²SCAN spectrum of independent electrons, raised by that much, where α is 30,000 to 200,000 cm⁻¹. α first reaches 10,000 cm⁻¹ at 6.85 eV and 100,000 cm⁻¹ at 8.35 eV.", "The cells' own indices are 1.614, 1.586, 1.622, 1.602, and those cells' mean density is 2.932 g/cm³."]}, "run_times": ["melt and quench on the learned potential PET-MAD-S 1.6 (with VASP's single points, to correct its pressure), 6 runs (99 to 100 atoms): 3,727 to 7,573 s each on 4 vCPUs (AMD EPYC, Intel Xeon).", "r²SCAN+rVV10 relaxation in VASP, 6 runs (99 to 100 atoms): 205 to 643 s each on 16 vCPUs (AMD EPYC, Intel Xeon).", "r²SCAN response to a field in VASP, 4 runs (99 to 100 atoms): 425 to 1,529 s each on 16 vCPUs (AMD EPYC, Intel Xeon).", "r²SCAN+rVV10 force constants in VASP, 4 runs (99 to 100 atoms): 342 to 653 s each on 16 vCPUs (AMD EPYC, Intel Xeon).", "r²SCAN+rVV10 elastic constants in VASP, 6 runs (99 to 100 atoms): 582 to 946 s each on 16 vCPUs (AMD EPYC, Intel Xeon).", "HSE06 levels in VASP, 4 runs (99 to 100 atoms): 113 to 148 s each on 16 vCPUs (AMD EPYC).", "r²SCAN optical spectrum in VASP, 4 runs (99 to 100 atoms): 308 to 671 s each on 16 vCPUs (AMD EPYC, Intel Xeon).", "r²SCAN response to a field in VASP (again, by damped steps, as the Born charges had missed their sum rule) (100 atoms): 1,189 s on 16 vCPUs (AMD EPYC)."]}